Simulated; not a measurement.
{"formula": "C5H3ClN6Pd", "space_group": "C2/c", "property": "orbital make-up of the electronic states", "method": {"name": "r²SCAN+rVV10, with Löwdin's projections of the states", "program": "our DFT code", "known_error": "In our tests on 61 crystals, our DFT code and VASP agreed within 0.05 eV on a centre and 1 point on a share nine times in ten, but another choice of orbitals often changes a share by 10 to 60% of itself, and typically moves a centre by 0.1 eV, or by 0.3 for an early metal's d and 0.7 for a metal's p."}, "notes": ["Our DFT code projects the states on free atoms' orbitals, made orthogonal by Löwdin's method, and our own script averages over energy, so counts and shares are approximate.", "A shell's centre is the mean energy of the middle 80% of its filled states, over all its element's atoms, and its marks are the means around their 10% and 90% points. Its count includes its share of the bonds, so a formally empty shell has one too.", "Energies are from the valence-band top, and states are counted down to −12 eV. A shell may have gaps between its marks, so its centre is a mean and needn't be a level. Weight in a distant band can pull a mark far out, and the centre too.", "The shares of the highest filled and the lowest empty state are means over any states that are degenerate with them. Those within 0.3 eV can differ, since a flatter band nearby can outweigh that state.", "The rest of the states lies in shells that aren't named, such as most elements' outer s, or in no orbital, as between the atoms. Most metals' empty p shells aren't projected on, so their neighbours' counts and shares take in part of that weight.", "The remaining notes are on the crystal's structure and ground state.", "In a crystal of molecules, the gap in r²SCAN+rVV10 was typically 35 to 45% narrower than by G₀W₀ in our tests."], "caution": "Some of these results are doubtful; see the notes after them.", "values": {"filled_shells": {"Pd 4d": {"electrons_per_atom": 8.7, "centre_eV": -1.56, "lower_mark_eV": -5.0, "upper_mark_eV": -0.1}, "C 2p": {"electrons_per_atom": 2.5, "centre_eV": -5.3, "lower_mark_eV": -9.9, "upper_mark_eV": -1.3}, "N 2p": {"electrons_per_atom": 3.3, "centre_eV": -4.44, "lower_mark_eV": -9.8, "upper_mark_eV": -1.0}, "H 1s": {"electrons_per_atom": 0.7, "centre_eV": -5.9, "lower_mark_eV": -10.1, "upper_mark_eV": -3.1}, "Cl 3p": {"electrons_per_atom": 5.5, "centre_eV": -1.42, "lower_mark_eV": -3.1, "upper_mark_eV": -0.1}}, "shares_within_0.3_eV_of_the_valence_band_top_percent": {"Pd 4d": 48, "Cl 3p": 29, "N 2p": 12, "C 2p": 5, "the rest": 6}, "shares_within_0.3_eV_of_the_conduction_band_bottom_percent": {"Pd 4d": 37, "N 2p": 28, "C 2p": 11, "Cl 3p": 11, "H 1s": 1, "the rest": 12}, "shares_of_the_highest_filled_state_percent": {"Pd 4d": 46, "Cl 3p": 38, "N 2p": 10, "C 2p": 4, "the rest": 2}, "shares_of_the_lowest_empty_state_percent": {"C 2p": 45, "N 2p": 42, "Pd 4d": 3, "Cl 3p": 2, "the rest": 8}}, "structure": {"cell": {"a": 22.603, "b": 5.133, "c": 13.893, "beta": 115.03}, "sites": [["Pd", "8f", 0.1625, 0.1902, 0.0013], ["C", "8f", 0.0499, 0.4652, 0.6537], ["C", "8f", 0.0693, 0.365, 0.0953], ["C", "8f", 0.0904, 0.2558, 0.702], ["C", "8f", 0.1632, 0.3944, 0.6413], ["C", "8f", 0.2244, 0.3789, 0.6321], ["N", "8f", 0.1257, 0.4021, 0.0875], ["N", "8f", 0.1474, 0.2215, 0.6966], ["N", "8f", 0.184, 0.2179, 0.3653], ["N", "8f", 0.2058, -0.0048, 0.9233], ["N", "8f", 0.2273, 0.2936, 0.3302], ["N", "8f", 0.2367, 0.4399, 0.0741], ["H", "8f", 0.0038, 0.5055, 0.1587], ["H", "8f", 0.0401, 0.2004, 0.0527], ["H", "8f", 0.0772, 0.1113, 0.7467], ["Cl", "8f", 0.0692, 0.0516, 0.4219]], "relaxed_in": "r²SCAN+rVV10", "starting_structure": "a measured one from the Crystallography Open Database"}, "ground_state": {"method": "r²SCAN+rVV10", "program": "our DFT code", "energy_above_hull_meV_per_atom": 294, "magnetic_order": "none"}, "notes_on_the_results": {"notes": ["What a shell has below the lowest energy that is counted, as in the 2s bands of N, O and F, is left out, so its count can be short. That limit may run through a band here, so the marks and centres of H 1s may depend on it."]}, "run_times": {"this_property": ["Our DFT code, r²SCAN+rVV10 single point with density of states (64 atoms, 75 k-points, 605-point k-mesh for the density of states): 6.7 min on 16 vCPUs (Intel Xeon)."]}}